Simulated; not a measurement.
{"formula": "BaCO3", "space_group": "R3m", "property": "relaxed structure and formation energy", "method": {"name": "r²SCAN", "program": "dft", "known_error": "On oxides and halides in our tests, it missed measured formation enthalpies by 0.07 eV per atom and volumes by 1% on average. Its competing phases and elements may have used any of our builds. Put on one zero, their energies agreed within 0.13 meV per atom in nine of ten, but about one magnetic run in fifty ended in another state."}, "notes": ["A learned potential took the relaxation's first steps, and DFT finished it. No distortion of lower symmetry was looked for, except any that an order of spins or orbitals brings, so the crystal may be unstable against one.", "The hull is built from a list of measured and predicted phases of these elements, in the same method. Most of those were relaxed by a learned potential and then loosely by DFT, which in a few left the potential's cell as it was.", "The formation energy is relative to bcc Ba, graphite and O₂ molecules.", "A real form can lie above another if it is made at high pressure or temperature. DFT can also misrank two forms, as r²SCAN puts rutile above anatase, and hcp Co above bcc.", "The gap in r²SCAN is typically 20 to 30% too narrow, by our tests."], "values": {"formation_energy_eV_per_atom": -2.43, "energy_above_hull_meV_per_atom": 21, "cohesive_energy_eV_per_atom": 6.06, "band_gap_eV": 5.21, "gap_is_direct": false, "least_direct_gap_eV": 5.38, "density_g_per_cm3": 4.38, "volume_Å3_per_atom": 14.98, "magnetic_order": "none", "dimensions_of_bonding": 3, "is_polar": true, "nearest_neighbours_Å": {"C–O": 1.29, "Ba–O": 2.74}, "neighbours": {"Ba": "9 O (3 at 2.74 and 6 at 2.85 Å)", "C": "3 O at 1.29 Å", "O": "1 C at 1.29 Å and 3 Ba (1 at 2.74 and 2 at 2.85 Å)"}, "lowest_mixture_of_other_formulas": [{"formula": "Ba2(CO2)(CO3)(C2O4)", "space_group": "P-1", "share_of_atoms": 0.75, "formation_energy_eV_per_atom": -1.961, "structure_is_from": "the Materials Project"}, {"formula": "BaO2", "space_group": "I4/mmm", "share_of_atoms": 0.15, "formation_energy_eV_per_atom": -2.087, "structure_is_from": "the Materials Project"}, {"formula": "BaO", "space_group": "Fm-3m", "share_of_atoms": 0.1, "formation_energy_eV_per_atom": -2.759, "structure_is_from": "the Materials Project"}], "energy_above_that_mixture_meV_per_atom": -370}, "measured": ["Measured on BaCO3 (γ (orthorhombic), Pnma): density 4.28 g/cm³.", "Measured on BaCO3 (witherite, Pnma): density 4.3 g/cm³.", "Measured on BaCO3 (Pnma): density 4.308 g/cm³.", "Measured on BaCO3 (witherite, Pnma): formation enthalpy -1216.3 kJ/mol (298 K).", "Measured on BaCO3 (witherite, Pnma): formation enthalpy -1213 kJ/mol.", "Measured on BaCO3 (Pnma): volume 15.23 Å³/atom (diffraction).", "Measured on BaCO3 (Pnma): volume 15.19 Å³/atom (diffraction)."], "structure": {"cell": {"a": 5.359, "c": 9.034}, "sites": [["Ba", "3a", 0, 0, 0], ["C", "3a", 0, 0, 0.4413], ["O", "9b", 0.1388, 0.8612, 0.4384]], "relaxed_in": "r²SCAN", "before_relaxation": {"source": "a calculated one from the Materials Project", "space_group": "R3m", "cell": {"a": 5.376, "c": 9}, "sites": [["Ba", "3a", 0, 0, 0], ["C", "3a", 0, 0, 0.44], ["O", "9b", 0.1386, 0.8614, 0.437]]}}, "notes_on_the_results": {"notes": ["Through its 9 O, Ba shares edges with 6 Ba and 3 C, and corners with 6 Ba and 3 C. Through its 3 O, C shares edges with 3 Ba, and corners with 3 Ba.", "The crystal lies 21 meV per atom above another structure of this formula, a measured one (COD 9013804) in space group Pnma. That structure has a formation energy of −2.450 eV per atom and 15.3 Å³ per atom, and is listed with 20 atoms in its primitive cell. On its own mesh of k-points, that structure's gap is 5.0 eV in r²SCAN.", "The relaxed crystal is itself among the listed phases, one from the Materials Project, and the Materials Project or the COD lists a sample in its space group.", "No moments survive from a start with parallel spins.", "The band gap is indirect, from the zone-boundary point k = (0, 0, 1.5) to a point near k = (0, 0, 0.3). The least direct gap lies at a point near k = (0, 0, 0.36). Here k is in the reciprocal axes of the conventional cell."]}, "run_times": {"relaxation_and_ground_state": ["r²SCAN single point, 2 runs (5 atoms): 7 s (484 k-points) and 9 s (175 k-points, spin-polarised) on 4 vCPUs (Intel Xeon).", "r²SCAN relaxation (5 atoms, 175 k-points, 5 steps): 8 s on 4 vCPUs (Intel Xeon).", "r²SCAN single point with band energies, 3 runs (5 atoms, 175 k-points): from 7 s (bands at 25 k-points) to 13 s (bands at 99 k-points) on 4 vCPUs (Intel Xeon), summing to 28 s.", "Together these used 3.5 vCPU-minutes."]}}